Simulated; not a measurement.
{"formula": "SrZrO3", "space_group": "Pnma", "property": "point defect", "of": {"defect": "F on O's site", "site": ["O", "4c", 0.4814, 0.25, 0.5744]}, "method": {"name": "r²SCAN supercell at one k-point, searched from several starting structures in PBEsol, corrected for its size, and set against HSE06's band edges", "program": "VASP 6.6.1, with our DFT code for the band edges and the permittivity, and pydefect 0.10.1 for the correction", "known_error": "Twenty donors' levels were 0.15 eV from measured ones on average, but the seven deeper than 0.1 eV were 0.4 off and the worst 1.4; formation energies were 0.5 eV off for Schottky and Frenkel pairs, nearly all in halides, and a like calculation of neutral oxygen vacancies was 0.8 eV off."}, "notes": ["Only the nearest neighbours are listed, so longer bonds may be left out. An element's sites are numbered in the order in which the structure lists them. HSE06 often makes so wide a gap too narrow, by a few tenths of an eV or, in the widest, by over 2 eV, so levels may lie further from one edge or both than is given, and one just inside the true gap may be missed. The edges' error also passes into the formation energies of charged states, and of those with a shallow or localised carrier.", "The remaining notes are on the crystal's structure and ground state.", "The gap in r²SCAN is typically 20 to 30% too narrow, by our tests."], "caution": "Some of these results are doubtful; see the notes after them.", "values": {"host_band_gap_eV": 5.31, "stable_charges": [1, 0], "further_charges_may_be_stable": true, "transition_levels": [{"charges": "+1/0", "above_valence_band_eV": null, "below_conduction_band_eV": null}], "formation_energy_with_fermi_level_at_valence_band_top_eV": {"+1": -3.9, "0": null}, "formation_energy_with_fermi_level_in_mid_gap_eV": -1.24, "growth_for_these_energies": {"favours_the_defect": "most", "chemical_potentials_from_elements_at_0_K_eV": {"F": -5.73, "O": -5.44}, "in_equilibrium_with": ["solid SrF₂ from the Materials Project", "solid ZrO (structure by analogy)"]}, "unpaired_electrons": {"+1": 0, "0": 1}}, "structure": {"cell": {"a": 5.839, "b": 8.209, "c": 5.794}, "sites": [["Sr", "4c", 0.0303, 0.25, 0.4933], ["Zr", "4a", 0, 0, 0], ["O", "4c", 0.4814, 0.25, 0.5744], ["O", "8d", 0.2147, 0.5393, 0.7145]], "relaxed_in": "r²SCAN", "starting_structure": "a measured one from the Crystallography Open Database"}, "ground_state": {"method": "r²SCAN", "program": "our DFT code", "energy_above_hull_meV_per_atom": 0, "magnetic_order": "none"}, "notes_on_the_results": {"notes": ["Charges from +1 to −1 were calculated, in a supercell of 80 atoms whose images lie 11.6 Å apart. There, at one mean-value k-point, away from Γ, VASP relaxed 24 defect structures with PBEsol, and then, with r²SCAN, the best at each charge that the defect held. A relaxation stops, often at its first step in the second functional, once it is predicted to gain under 4 meV more in the first or 8 meV in the second, and that gain is counted. One that runs out of steps may have up to 50 meV left. The size correction (after Kumagai and Oba) uses a static permittivity of 33 to 38 by axis. Each of two sites of O had its own search through the charges. The numbers here are for the site O1, on which the defect costs least in r²SCAN, to within 0.05 eV, at a charge of 0.", "Aligned by the mean electrostatic potential, HSE06's valence-band top lies 0.74 eV below r²SCAN's, and its conduction-band bottom 0.29 eV above r²SCAN's, whose gap is 4.28 eV with the supercell's settings. Unless it is said below, a deep level stays put while those edges move, so its depth changes by that edge's shift.", "With r²SCAN, VASP also ran the states that are stable or nearly so in a larger supercell, of 200 atoms whose images lie 15.4 Å apart, but at a charge of 0, a carrier that was held in the first cell didn't stay localised there. So they all keep the first cell's energies, of which that state's is less sure than usual. In the larger cell the trapped electron spread out. So it isn't settled that the electron traps itself, and its trapped structure may come from the first cell's small size.", "It isn't known whether the defect can turn negative.", "At a charge of +1, it has 2 Zr at 2.26 Å and 2 Sr at 2.53 to 2.73 Å, where O had 2 Zr at 2.10 Å and 2 Sr at 2.52 to 2.68 Å. At a charge of 0 the defect has the localised electron. 58% of its orbital is on one Zr, with 8% on another Zr nearby. The first Zr's 5 bonds to O, of 1.98 to 2.09 Å, lengthen by between 0.02 and 0.10 Å, and its bond to F, of 2.26 Å, hardly changes.", "At a charge of −1 the extra electrons spread widely from each of the search's usual starting structures that settled in PBEsol, whose conduction band lies too low. So four distorted starting structures were relaxed again at a k-point where that band lies 0.23 eV higher. None gave a settled structure with those electrons localised in the gap. A DX centre isn't ruled out.", "The levels on the other site are only for information, and are from r²SCAN's energies, counted from HSE06's valence-band top. On O2 it costs 0.03 eV more in mid-gap, and has (+1/0) at 5.30 eV.", "These further numbers aren't settled. The distortion that traps the electron costs 0.83 eV, so that its light would peak at 4.46 eV.", "At a charge of 0 the electron was trapped only in the first supercell, so it may be shallow, and that charge's energy and levels aren't settled.", "These numbers aren't settled, and are only for information. With the Fermi level at the valence-band top, the formation energy came out at 1.39 eV at a charge of 0. A localised carrier's energy is from an orbital of the distorted cell without it, and moves with its band edge from r²SCAN to HSE06. Counted from the valence-band top, the runs put the level (+1/0) at 5.29 eV.", "F₂ and O₂ are taken as no richer than at 1000 K and 1 bar, and all else is at 0 K. With the Fermi level less than 3.90 eV above the valence-band top its energy is below zero, so it would form until it had pushed the Fermi level back."]}, "run_times": {"this_property": ["Our DFT code, r²SCAN single point (20 atoms, 36 k-points): 6 s on 4 vCPUs (Intel Xeon 6975P-C).", "Our DFT code, HSE06 single point with band energies (20 atoms, 24 k-points, bands at 7 k-points): 3.4 min on 16 vCPUs (Intel Xeon).", "Our DFT code, r²SCAN single point with band energies (20 atoms, 64 k-points, bands at 4 k-points): 8 s on 4 vCPUs (AMD EPYC 9R45).", "Our DFT code, r²SCAN DFPT Γ-point phonons, permittivity and Born charges with their ground state (20 atoms, 36 k-points, further k-points of its own for the field's response): 36 s on 16 vCPUs (Intel Xeon).", "pydefect, finite-size charge corrections, 29 runs: 2 to 4 s each on 4 vCPUs, summing to 71 s.", "Its runs, timed or not, include those on the perfect crystal, and any on an element, but not those behind its hull of competing phases."]}}